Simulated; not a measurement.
{"formula": "BaCdO2", "space_group": "Pnma", "property": "band gap", "method": {"name": "HSE06, without phonons or spin–orbit coupling, but for the values that name the coupling", "program": "dft", "known_error": "In our tests on 31 oxides and halides of Zn, Cd, Ga, In, Ge, Sn or Sb, HSE06's gap was nearly always narrower than the measured one, by 0.55 eV on average."}, "notes": ["HSE06's band edges were sought on its k-mesh, at points where the ground state's bands lie at or near their edges, and where its own levels pointed to a narrower gap. So a place that symmetry doesn't fix is usually taken from those bands, and is only rough.", "Coordinates of k are in the reciprocal axes of the conventional cell."], "structure": {"cell": {"a": 6.162, "b": 3.67, "c": 11.968}, "sites": [["Ba", "4c", 0.1024, 0.25, 0.1425], ["Cd", "4c", 0.4072, 0.25, 0.8931], ["O", "4c", 0.1451, 0.25, 0.749], ["O", "4c", 0.2192, 0.25, 0.4819]], "relaxed_in": "r²SCAN", "starting_structure": "a measured one from the Crystallography Open Database"}, "values": {"band_gap_eV": 2.26, "gap_type": "indirect", "valence_top_at": "near k = (0, 0.41, 0)", "conduction_bottom_at": "Γ", "least_direct_gap_eV": 2.37, "least_direct_gap_at": "Γ", "band_gap_with_spin_orbit_eV": 2.26}, "ground_state": {"method": "r²SCAN", "program": "dft", "energy_above_hull_meV_per_atom": 0, "band_gap_eV": 1.47, "magnetic_order": "none"}, "notes_on_the_results": {"notes": ["Spin–orbit coupling doesn't change the gap in r²SCAN on this structure, and so is taken not to change HSE06's."]}, "run_times": {"this_property": ["HSE06 single point with band energies (16 atoms, 64 k-points, bands at 1 k-point): 45 s on 16 vCPUs (AMD EPYC).", "r²SCAN+SOC single point with band energies (16 atoms, 36 k-points, with a search for the band edges over many further k-points): 15 s on 16 vCPUs (AMD EPYC).", "Together these used 16 vCPU-minutes.", "Of these, the runs added for a study of the band edges with spin–orbit coupling (methods run: r²SCAN+SOC) used 4.0 vCPU-minutes.", "A calculation may also rest on runs that weren't added for it."]}}